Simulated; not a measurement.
{"formula": "ZrNiP", "space_group": "P6_3/mmc", "property": "Bader charges", "method": {"name": "r²SCAN, with Bader's analysis of the density", "program": "our DFT code", "known_error": "In our tests on over 100 crystals, our DFT code's and VASP's mean charges of an element differed by 0.01 e in the median, and by about 0.3 e at most, in perchlorates, where our DFT code's match a calculation with all the electrons."}, "notes": ["A Bader charge is not an oxidation state: in a salt it's usually smaller, and in an alloy it also counts how the atoms share the space.", "Our own script averages the atoms' charges, and gives any maximum of the density on a bond between two like atoms of a non-metal or metalloid to those atoms.", "Electrons between the atoms, as in an electride, count as an atom's unless the density has a maximum there."], "values": {"mean_charges_e": {"Zr": 1.74, "Ni": -0.58, "P": -1.16}, "mean_basin_volumes_Å3": {"Zr": 13.3, "Ni": 13.3, "P": 17.5}}, "structure": {"cell": {"a": 3.729, "c": 7.336}, "sites": [["Zr", "2a", 0, 0, 0], ["Ni", "2c", "1/3", "2/3", 0.25], ["P", "2d", "1/3", "2/3", 0.75]], "relaxed_in": "r²SCAN", "starting_structure": "a calculated one from the Alexandria database"}, "ground_state": {"method": "r²SCAN", "program": "our DFT code", "energy_above_hull_meV_per_atom": 0, "magnetic_order": "none"}, "run_times": {"this_property": ["Our DFT code, r²SCAN single point with Bader charges (6 atoms, 1,183 k-points): 13 s on 4 vCPUs (AMD EPYC)."]}}